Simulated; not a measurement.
{"formula": "InNpCl5", "space_group": "C2/c", "property": "Mössbauer parameters", "of": {"nucleus": "237Np"}, "method": {"name": "r²SCAN", "program": "dft", "known_error": "In our tests its isomer shifts missed 6 measured ones by 6 mm/s on average, of a range of 92."}, "notes": ["The parameters are for atoms at rest. They are calculated with harder PAW data than usual. Velocities are for the γ ray of 59.54 keV. They are calculated without the U, on the structure and in the magnetic order that r²SCAN+U gave. The coupling is eQVzz, for the ground level's tabulated quadrupole moment Q of +3886 mb (Stone, IAEA, INDC(NDS)-0833, 2021).", "The isomer shift is against NpAl₂, from the density at the nucleus by a straight line that is fitted to the measured shifts of 6 sites. So few sites, of which only one is in a metal, make the known error itself unsure. The one of Np(VI) was missed by 16 mm/s when it was left out of the fit. We haven't compared this nucleus's calculated couplings with measured ones.", "Spin–orbit coupling is left out, which can move the gradients at and beside In and Np. In our tests it moved some heavy elements' by next to nothing, and Bi's in Bi₂Se₃ by over half.", "The gradients are those of the magnetic state, whose order, uneven filling of the orbitals or slight distortion can give a site a gradient or an asymmetry that the structure's symmetry forbids.", "The remaining notes are on the crystal's structure and ground state.", "The ground state's moments on neptunium are the spins alone, without the orbital moments that spin–orbit coupling brings. The real moments on neptunium, and their order, may be quite different, or they may vanish.", "r²SCAN+U can choose the wrong magnetic order, or give one to a crystal that really has none."], "caution": "The crystal's structure or ground state is in some doubt; see the notes after the results.", "structure": {"cell": {"a": 11.881, "b": 8.426, "c": 10.548, "beta": 113.6}, "sites": [["In", "4e", 0, 0.4782, 0.25], ["Np", "4a", 0, 0, 0], ["Cl", "4e", 0, 0.0802, 0.25], ["Cl", "8f", 0.0799, 0.2857, 0.9957], ["Cl", "8f", 0.2193, 0.1048, 0.6227]], "relaxed_in": "r²SCAN+U (U = 1 eV on Np)", "starting_structure": "a calculated one from the Alexandria database"}, "values": {"sites": {"Np": {"isomer_shift_mm_per_s": -2, "quadrupole_coupling_mm_per_s": null}}}, "ground_state": {"method": "r²SCAN+U", "program": "dft", "energy_above_hull_meV_per_atom": 197, "magnetic_order": "ferromagnetic", "kind_of_order_is_decided_in_this_method": false}, "notes_on_the_results": {"notes": ["At Np the calculation gives a quadrupole coupling eQVzz of +54.35 mm/s, from Vzz = +27.8 towards a neighbouring Cl and η = 0.25, with Vzz in 10²¹ V/m².", "No quadrupole coupling is given as a value, since the f shell may be partly filled, and this calculation can't be relied on for which of its orbitals are filled.", "No hyperfine field is given, since at Np it usually comes mostly from the 5f electrons' orbital moment, which needs spin–orbit coupling.", "The remaining notes are on the crystal's structure and ground state.", "The magnetic order is undecided, since the lowest states are too close to rank with confidence.", "The gap depends on the order: in r²SCAN+U and on the same k-points, another state, with opposed spins and no net moment, has a gap that is 0.16 eV wider.", "The electrons with a U may settle in several states, and this is the lowest that a search found in this cell."]}, "run_times": {"this_property": ["r²SCAN single point (14 atoms, 30 k-points, spin-polarised): 1.9 min on 4 vCPUs (Intel Xeon).", "r²SCAN single point (14 atoms, 75 k-points, spin-polarised): 38 s on 16 vCPUs (Intel Xeon).", "r²SCAN single point with electric field gradients (14 atoms, 75 k-points, spin-polarised, 800 eV cutoff): 2.3 min on 16 vCPUs (Intel Xeon).", "Together these used 55 vCPU-minutes."]}}